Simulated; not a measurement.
{"material": "amorphous Al₈₅Si₁₀Ta₅ oxide", "family": "amorphous high-κ oxides", "design": {"base": "Al", "second": "Ta", "second_percent": 5, "third": "Si", "third_percent": 10, "fourth": null, "fourth_percent": 0, "nitrogen": 0}, "nominal_atomic_percent": {"Al": 32.69, "O": 61.54, "Si": 3.85, "Ta": 1.92}, "method": "One cell of this glass, which learned potentials quenched from the melt and DFT then relaxed. One cell's values scatter about the glass's. Springs kept the hot anions from pairing. So fast a quench leaves more disorder than a real glass has, and the composition may really crystallise or unmix. VASP then calculated the cells in r²SCAN+rVV10 at one k-point, without spin. A cell counts as relaxed if no force is over 0.15 eV/Å. A learned potential proposes how the ions follow a strain or a field, and directions in which it slides are pinned. That can leave one cell's modulus a fifth too high. The moduli are Voigt's averages, an upper bound. Neighbours are counted within 1.32 times the cation's usual distance to its three nearest anions, and their means are over the cations. The mean bond length averages each kind of bond's median. The formation energy is from the elements' crystals and molecules, whose runs had their own cutoff and k-meshes, with no correction. The electrons' responses are plain r²SCAN's. The spectrum is of independent electrons on a finer mesh, with the empty bands raised by HSE06's shift. Tauc's line is fitted where α is 30,000 to 200,000 per cm, and no gap is given where it ends well below the cells' lowest transitions. The index is at 633 nm, from ε∞ in a finite field, with that spectrum's dispersion.", "check_against_measurements": {"summary": "Against measurements on dense films and bulk glasses of oxides and oxynitrides, this method's mean error, and its root-mean-square error in a change, were: density 1% low and 5% (45 cases); Young's modulus 18% low and 21% (29 cases); index 1% high and 3% (34 cases); dielectric constant κ 3% low and 37% (76 cases); Tauc gap 13% low and 23% (31 cases, and 1 with no value). Over amorphous materials of all sorts, they were 1% high and 2% for 50 bond lengths, and 1% high and 13% for 53 coordination numbers. No formation energy or thermal conductivity was compared.", "properties": {"density": {"bar": "met", "least_change_taken_as_resolved": "12%"}, "Young's modulus": {"bar": "missed, with an error in a change of 21% (23% among films), against a bar of 11% and 64% for predicting no change", "least_change_taken_as_resolved": "26%"}, "refractive index": {"bar": "missed, with an error in a change of 4.1% among films, against a bar of 3.5% and 19% for predicting no change", "least_change_taken_as_resolved": "7%"}, "dielectric constant κ": {"bar": "missed, with an error in a change of 37% (45% among films), against a bar of 15% and 90% for predicting no change", "least_change_taken_as_resolved": "57%"}, "Tauc gap": {"bar": "missed, with an error in a change of 23%, against a bar of 9% and 39% for predicting no change", "least_change_taken_as_resolved": "26%"}, "mean bond length": {"bar": "missed, with an error in a change of 2.7% among films, against a bar of 2% and 22% for predicting no change", "least_change_taken_as_resolved": "4%"}, "mean coordination number": {"bar": "missed, with an error in a change of 13% (15% among films), against a bar of 10% and 69% for predicting no change", "least_change_taken_as_resolved": "17%"}}}, "atoms_in_the_cell": {"Al": 32, "O": 61, "Si": 4, "Ta": 2}, "density_g_per_cm3": 3.62, "youngs_modulus_gpa": 163.806, "mean_coordination": 4.842, "mean_bond_length_angstrom": 1.828, "formation_energy_ev_per_atom": -3.182, "bulk_modulus_gpa": 126.187, "shear_modulus_gpa": 63.805, "failures": [], "structure_from_the_learned_potential": {"cubic_cell_side_angstrom": 10.231, "positions_angstrom": {"Al": [[9.623, 1.234, 5.639], [4.415, 1.541, 8.068], [2.44, 0.368, 6.913], [4.826, 2.07, 5.458], [6.789, 7.933, 3.591], [9.55, 3.766, 7.857], [4.724, 9.999, 3.303], [2.281, 9.43, 9.454], [9.643, 3.755, 3.685], [7.435, 1.155, 4.085], [9.173, 9.35, 3.293], [8.456, 2.012, 1.184], [5.1, 9.167, 7.721], [6.642, 4.93, 4.715], [2.872, 6.544, 0.692], [3.653, 8.467, 5.118], [1.844, 2.942, 6.188], [2.526, 2.777, 3.42], [0.743, 7.841, 6.505], [8.197, 7.386, 1.095], [10.063, 0.967, 8.63], [6.716, 4.761, 7.66], [5.609, 2.701, 2.821], [9.194, 6.404, 4.21], [7.282, 9.442, 8.877], [4.24, 6.197, 6.337], [3.973, 1.144, 0.91], [1.409, 10.108, 4.291], [6.008, 5.756, 1.739], [4.987, 8.25, 0.654], [10.001, 7.74, 9.292], [7.188, 1.688, 7.431]], "O": [[7.166, 1.974, 2.462], [7.673, 5.618, 1.009], [1.034, 3.721, 4.639], [5.739, 8.602, 9.368], [7.783, 1.116, 5.873], [8.722, 7.615, 2.866], [5.18, 8.492, 4.107], [0.679, 8.998, 0.039], [5.808, 5.393, 6.229], [1.182, 7.014, 8.129], [7.87, 3.44, 7.407], [6.92, 8.642, 7.251], [5.645, 3.95, 1.466], [10.066, 1.56, 0.076], [2.14, 5.367, 9.861], [0.95, 4.417, 7.424], [6.535, 7.836, 1.669], [9.065, 0.365, 1.895], [5.527, 2.569, 7.026], [5.558, 1.121, 4.094], [7.477, 9.638, 3.69], [7.889, 6.102, 7.657], [4.787, 9.91, 1.519], [3.24, 6.59, 4.876], [2.742, 2.122, 7.562], [5.847, 4.514, 9.135], [0.015, 5.44, 3.077], [9.894, 9.822, 4.881], [1.417, 1.46, 2.823], [2.017, 8.947, 5.943], [4.664, 2.197, 9.864], [8.393, 0.543, 8.437], [4.591, 6.464, 1.042], [0.717, 9.221, 2.789], [3.598, 10.026, 8.406], [2.719, 4.414, 2.799], [8.386, 8.381, 9.854], [9.418, 4.238, 9.495], [3.958, 2.088, 2.386], [0.479, 6.782, 5.118], [1.346, 1.196, 5.588], [2.133, 6.912, 2.258], [6.003, 0.514, 8.217], [7.92, 7.307, 5.217], [6.301, 6.089, 3.456], [9.802, 6.478, 0.441], [3.094, 9.731, 3.884], [4.393, 7.913, 6.689], [7.275, 2.467, 10.147], [5.793, 3.469, 4.376], [3.264, 5.376, 7.451], [4.185, 0.448, 6.217], [1.132, 10.111, 8.124], [3.205, 8.136, 10.215], [9.135, 2.108, 4.144], [10.07, 2.144, 7.257], [8.409, 4.788, 4.577], [9.431, 8.109, 7.374], [9.252, 3.635, 1.759], [3.293, 2.827, 5.03], [2.415, 0.604, 0.394]], "Si": [[7.966, 7.498, 6.847], [5.908, 3.313, 10.173], [1.911, 5.488, 8.28], [9.16, 4.926, 0.662]], "Ta": [[1.852, 5.804, 3.658], [0.726, 0.315, 1.391]]}}, "structure_relaxed_by_dft": {"cubic_cell_side_angstrom": 10.2, "positions_angstrom": {"Al": [[9.583, 1.226, 5.634], [4.396, 1.554, 8.069], [2.439, 0.369, 6.887], [4.826, 2.063, 5.452], [6.77, 7.899, 3.583], [9.523, 3.756, 7.829], [4.711, 9.961, 3.287], [2.274, 9.399, 9.417], [9.616, 3.732, 3.661], [7.407, 1.15, 4.077], [9.141, 9.313, 3.29], [8.423, 1.989, 1.171], [5.083, 9.162, 7.679], [6.636, 4.91, 4.712], [2.851, 6.51, 0.685], [3.642, 8.445, 5.106], [1.844, 2.943, 6.17], [2.515, 2.774, 3.414], [0.748, 7.832, 6.477], [8.174, 7.361, 1.084], [10.033, 0.965, 8.604], [6.696, 4.771, 7.656], [5.589, 2.69, 2.821], [9.169, 6.382, 4.192], [7.247, 9.427, 8.863], [4.233, 6.176, 6.316], [3.955, 1.142, 0.908], [1.405, 10.12, 4.249], [5.992, 5.747, 1.736], [4.963, 8.212, 0.64], [9.966, 7.714, 9.25], [7.16, 1.697, 7.429]], "O": [[7.138, 1.954, 2.449], [7.66, 5.588, 1.019], [1.041, 3.71, 4.601], [5.717, 8.562, 9.324], [7.745, 1.127, 5.865], [8.685, 7.586, 2.856], [5.163, 8.456, 4.095], [0.676, 8.965, 0.035], [5.803, 5.382, 6.217], [1.18, 6.985, 8.089], [7.842, 3.448, 7.393], [6.902, 8.653, 7.212], [5.63, 3.943, 1.482], [10.029, 1.552, 0.083], [2.123, 5.327, 9.829], [0.951, 4.395, 7.376], [6.507, 7.793, 1.657], [9.029, 0.344, 1.88], [5.503, 2.575, 7.024], [5.535, 1.11, 4.08], [7.451, 9.603, 3.688], [7.864, 6.111, 7.652], [4.767, 9.87, 1.505], [3.231, 6.571, 4.863], [2.734, 2.119, 7.541], [5.828, 4.535, 9.129], [0.005, 5.422, 3.038], [9.868, 9.788, 4.879], [1.42, 1.433, 2.839], [2.026, 8.926, 5.936], [4.637, 2.21, 9.847], [8.365, 0.548, 8.416], [4.565, 6.433, 1.041], [0.706, 9.181, 2.783], [3.586, 10.009, 8.385], [2.715, 4.397, 2.756], [8.356, 8.36, 9.818], [9.417, 4.216, 9.468], [3.944, 2.077, 2.384], [0.478, 6.764, 5.097], [1.348, 1.202, 5.575], [2.113, 6.905, 2.241], [5.979, 0.531, 8.222], [7.891, 7.284, 5.196], [6.284, 6.063, 3.454], [9.774, 6.463, 0.428], [3.081, 9.696, 3.864], [4.385, 7.884, 6.675], [7.245, 2.461, 10.109], [5.792, 3.446, 4.381], [3.267, 5.334, 7.423], [4.193, 0.429, 6.199], [1.127, 10.081, 8.097], [3.187, 8.098, 10.168], [9.109, 2.093, 4.131], [10.034, 2.138, 7.232], [8.397, 4.767, 4.573], [9.411, 8.099, 7.347], [9.232, 3.599, 1.758], [3.295, 2.828, 5.02], [2.402, 0.606, 0.382]], "Si": [[7.942, 7.499, 6.823], [5.882, 3.319, 10.154], [1.909, 5.461, 8.246], [9.152, 4.903, 0.669]], "Ta": [[1.844, 5.78, 3.637], [0.723, 0.293, 1.376]]}}, "run_times": ["melt and quench on the learned potential PET-MAD-S 1.6 (with VASP's single points, to correct its pressure), 6 runs (99 to 104 atoms): 5,189 to 5,403 s each on 4 vCPUs (AMD EPYC).", "r²SCAN+rVV10 relaxation in VASP, 6 runs (99 to 104 atoms): 254 to 345 s each on 16 vCPUs (AMD EPYC).", "r²SCAN response to a field in VASP, 4 runs (99 to 101 atoms): 646 to 977 s each on 16 vCPUs (AMD EPYC).", "r²SCAN+rVV10 force constants in VASP, 4 runs (99 to 101 atoms): 448 to 662 s each on 16 vCPUs (AMD EPYC, Intel Xeon).", "r²SCAN+rVV10 elastic constants in VASP, 6 runs (99 to 104 atoms): 568 to 913 s each on 16 vCPUs (AMD EPYC, Intel Xeon).", "HSE06 levels in VASP, 4 runs (99 to 101 atoms): 124 to 155 s each on 16 vCPUs (AMD EPYC, Intel Xeon).", "r²SCAN optical spectrum in VASP, 4 runs (99 to 101 atoms): 341 to 500 s each on 16 vCPUs (AMD EPYC)."]}